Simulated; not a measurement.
{"formula": "Cu6TaNbSe8", "space_group": "F-43m", "property": "doping limits", "method": {"name": "r²SCAN supercells of the charged native defects, at one k-point, corrected for their size, and set against HSE06's band edges", "program": "VASP 6.6.1, with our DFT code for the band edges and the permittivity, and pydefect 0.10.1 for the correction", "known_error": "Where two crystals' limits differed by 0.75 eV or more, the one with the lower value had reached the higher measured carrier density in 26 of 26 p-type pairs, mostly against three oxides, and 36 of 47 n-type ones, and in wide gaps the limits can be too hopeful by 0.7 eV or more."}, "notes": ["A limit is the Fermi level at which the first of these native defects costs nothing, and says nothing of whether a dopant dissolves or is shallow.", "The remaining notes are on the crystal's structure and ground state.", "r²SCAN puts Cu's and Ag's filled d levels too high, so such a compound's gap is typically 0.6 to 1.1 eV too narrow, and can close."], "structure": {"cell": {"a": 11.33}, "sites": [["Cu", "24f", 0.2503, 0, 0], ["Ta", "4a", 0, 0, 0], ["Nb", "4b", 0.5, 0.5, 0.5], ["Se", "16e", 0.1245, 0.1245, 0.1245], ["Se", "16e", 0.6247, 0.6247, 0.6247]], "relaxed_in": "r²SCAN", "starting_structure": "a calculated one from the Materials Project"}, "values": {"host_band_gap_eV": 2.3, "p_type_limit_above_valence_band_eV": -0.45, "n_type_limit_below_conduction_band_eV": 0.5, "growth_for_these_limits": "the best for each doping", "are_only_lower_bounds": true}, "ground_state": {"method": "r²SCAN", "program": "our DFT code", "energy_above_hull_meV_per_atom": 0, "magnetic_order": "none"}, "notes_on_the_results": {"notes": ["The limits are from vacancies of Cu, Ta, Nb and Se; interstitial Cu, Ta, Nb and Se; the antisites Se on Cu, Se on Ta, Se on Nb, Cu on Se, Ta on Se, Ta on Cu, Nb on Se, Nb on Cu, Cu on Ta and Cu on Nb. Net charges are in brackets, with any spin. With its electrons paired, each is taken at its usual charges, or, if it has none, at growing charges of both signs, up to one that is too great for it, and beyond 4 only as far as its ions' full charges lead. Unpaired electrons are tried where one of those states has a level for them. A listed state needn't be the defect's stable one anywhere in the gap, and at a high charge may include carriers that the host traps beside it. The supercell has 64 atoms, and its images lie 11.3 Å apart. There, at one mean-value k-point, away from Γ, VASP relaxed 175 defect structures with PBEsol, and then, with r²SCAN, each defect's best at each charge that it held. A relaxation stops, often at its first step in the second functional, once it is predicted to gain under 4 meV more in the first or 8 meV in the second, and that gain is counted. One that runs out of steps may have up to 50 meV left. The size correction (after Kumagai and Oba) uses a static permittivity of 7.0.", "Aligned by the mean electrostatic potential, HSE06's valence-band top lies 0.51 eV below r²SCAN's, and its conduction-band bottom 0.17 eV above r²SCAN's, whose gap is 1.63 eV with the supercell's settings. These values leave out spin–orbit coupling, which narrows the ground state's gap by 0.02 eV. The chemical potentials are bounded by the crystal's competing phases, calculated in our DFT code with r²SCAN at 0 K. Any lower form of its own formula is ignored.", "p-type limit: −0.45 eV, counted from the valence-band top into the gap, and so inside the band. Only with the Fermi level there would interstitial Cu (+) cost nothing. This is in the growth that favours p-type doping most, with chemical potentials, counted from the elements at 0 K, of −0.54 eV for Cu, −2.72 eV for Ta, −2.79 eV for Nb and −0.11 eV for Se, in equilibrium with solid Cu₃NbSe₄ from the Materials Project, solid Cu₃TaSe₄ from the Materials Project, solid NbSe₃, solid Nb₂Se₉ from the Materials Project and solid NbSe₂ from the Materials Project.", "In that growth, with the Fermi level at the valence-band top, the formation energies, in the order in which the donors would pin it, are 0.45 eV for interstitial Cu (+), 1.59 eV for Se on Cu (2+, spin 1/2), 0.95 eV for Se on Cu (+), 2.29 eV for Nb on Cu (2+), 3.65 eV for interstitial Nb (3+), 4.89 eV for interstitial Nb (4+, spin 1/2), 2.53 eV for Ta on Cu (2+), 5.36 eV for interstitial Ta (4+, spin 1/2), 4.07 eV for interstitial Ta (3+), 7.15 eV for interstitial Nb (5+), 7.45 eV for interstitial Ta (5+), 3.38 eV for the Se vacancy (2+), 3.47 eV for interstitial Nb (2+, spin 3/2), 9.69 eV for Nb on Se (5+), 8.06 eV for Nb on Se (4+, spin 1/2), 4.12 eV for interstitial Ta (2+, spin 1/2), 11.26 eV for Ta on Se (5+), 6.93 eV for Nb on Se (3+, spin 1), 2.41 eV for Nb on Cu (+, spin 1/2), 7.85 eV for Ta on Se (3+, spin 1), 2.65 eV for Ta on Cu (+, spin 1/2), 2.98 eV for the Se vacancy (+, spin 1/2), 6.79 eV for Nb on Se (2+, spin 1/2), 3.51 eV for Se on Nb (+, spin 1), 3.55 eV for Cu on Se (+), 3.60 eV for Se on Ta (+, spin 1), 7.39 eV for Ta on Se (2+, spin 1/2), 7.66 eV for Nb on Se (+, spin 1) and 7.88 eV for Ta on Se (+, spin 1). Where a defect costs more at a greater charge, by these energies it never takes that charge with the Fermi level in the gap. Interstitial Cu (+) has 3 Se at 2.53 Å, 3 Cu at 2.61 Å and 1 Ta at 3.01 Å.", "n-type limit: 0.50 eV, counted from the conduction-band bottom into the gap. With the Fermi level there, the Cu vacancy (−) costs nothing. This is in the growth that favours n-type doping most, with chemical potentials, counted from the elements at 0 K, of 0.00 eV for Cu, −1.20 eV for Ta, −1.27 eV for Nb and −0.90 eV for Se, in equilibrium with elemental Cu, solid Cu₃NbSe₄ from the Materials Project, solid Cu₃TaSe₄ from the Materials Project and solid Nb₅Se₈ (structure by analogy).", "In that growth, with the Fermi level at the conduction-band bottom, the formation energies, in the order in which the acceptors would pin it, are −0.50 eV for the Cu vacancy (−), 1.92 eV for Cu on Nb (3−, spin 1/2), 2.06 eV for Cu on Ta (3−, spin 1/2), 2.78 eV for Cu on Nb (4−), 2.97 eV for Cu on Ta (4−), 3.85 eV for the Nb vacancy (4−, spin 1/2), 4.04 eV for the Ta vacancy (4−, spin 1/2), 5.11 eV for the Nb vacancy (5−), 5.35 eV for the Ta vacancy (5−), 5.24 eV for Se on Nb (4−, spin 1/2), 6.60 eV for Se on Nb (5−), 5.75 eV for Se on Ta (4−, spin 1/2), 7.19 eV for Se on Ta (5−), 4.50 eV for Se on Nb (3−), 3.02 eV for interstitial Se (2−), 4.56 eV for Cu on Se (3−), 4.62 eV for Se on Ta (3−), 3.29 eV for the Se vacancy (2−), 3.45 eV for Cu on Se (2−, spin 1/2), 4.10 eV for Se on Nb (2−, spin 1/2), 4.21 eV for Se on Ta (2−, spin 1/2), 7.08 eV for Nb on Se (3−), 2.90 eV for the Se vacancy (−, spin 1/2), 2.93 eV for Cu on Se (−), 5.88 eV for Nb on Se (2−, spin 3/2), 2.94 eV for interstitial Se (−, spin 1/2), 6.53 eV for Ta on Se (2−, spin 1/2), 4.00 eV for Se on Nb (−), 4.12 eV for Se on Ta (−), 5.61 eV for Nb on Se (−, spin 1) and 6.00 eV for Ta on Se (−). Where a defect costs more at a greater charge, by these energies it never takes that charge with the Fermi level in the gap. Around the Cu vacancy (−), its 4 nearest Se (at first 2.45 Å away) move about 0.05 Å outwards, its nearest Nb (at first 2.83 Å away) moves by under 0.05 Å on average, and its nearest Ta (at first 2.84 Å away) moves by under 0.05 Å on average.", "Se on Cu (3+), Se on Ta (3+), Se on Ta (2+), Se on Nb (3+), Se on Nb (2+), Cu on Se (3+), Cu on Se (2+), Ta on Se (7+), Ta on Se (4+), Ta on Se (6+), Ta on Cu (4+), Ta on Cu (3+), Nb on Se (7+), Nb on Se (6+), Nb on Cu (4+) and Nb on Cu (3+) are left out, since each doesn't hold that charge here, and takes electrons from the valence band or from distant atoms. Se on Ta (7−), Se on Ta (6−), Se on Nb (7−), Se on Nb (6−) and Ta on Se (3−) are left out, since each doesn't hold that charge here, and gives electrons to the conduction band or to distant atoms. Whether a defect holds a charge was tested only in PBEsol or r²SCAN, so a state that is left out might be held with the Fermi level between r²SCAN's band edge and HSE06's. The p-type limit lies beyond r²SCAN's own band edge, so such a state could pin the Fermi level sooner. Nb on Ta wasn't calculated, being neutral at the ions' usual charges. But such an added ion may take another charge, so a limit may be too hopeful. A hole or an electron in a wide orbital that is made of a band's own states is taken to move with that band's edge from r²SCAN to HSE06. The formation energies above include that change, which is 2.02 eV for interstitial Ta (5+), 0.51 eV for interstitial Ta (4+, spin 1/2), 2.02 eV for interstitial Nb (5+), 0.51 eV for interstitial Nb (4+, spin 1/2), 0.51 eV for Se on Cu (2+, spin 1/2), 0.51 eV for Se on Ta (+, spin 1), 0.51 eV for Se on Nb (+, spin 1), 2.02 eV for Ta on Se (5+), 1.01 eV for Nb on Se (5+), 0.51 eV for Nb on Se (4+, spin 1/2), 0.33 eV for Cu on Se (3−), 0.17 eV for Ta on Se (2−, spin 1/2) and 0.33 eV for Nb on Se (3−)."]}, "run_times": {"this_property": ["Our DFT code, r²SCAN single point (16 atoms, 3×3×3 k-mesh): 14 s on 4 vCPUs (AMD EPYC).", "Our DFT code, HSE06 single point with band energies (16 atoms, 3×3×3 k-mesh, bands at 1 k-point): 56 s on 16 vCPUs (AMD EPYC).", "Our DFT code, r²SCAN single point with band energies (16 atoms, 4×4×4 k-mesh, bands at 4 k-points): 25 s on 4 vCPUs (AMD EPYC).", "Our DFT code, r²SCAN DFPT Γ-point phonons, permittivity and Born charges with their ground state (16 atoms, 4×4×4 k-mesh, further k-points of its own for the field's response): 63 s on 16 vCPUs (AMD EPYC).", "pydefect, finite-size charge corrections, 252 runs: 2 to 4 s each on 4 vCPUs, summing to 10 min.", "Its runs, timed or not, include those on the perfect crystal, and any on an element, but not those behind its hull of competing phases."]}}